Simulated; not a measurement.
{"formula": "Pr3Ga3Ge2O10S3", "space_group": "P-62c", "property": "the gap in a hybrid made for molecules, with unscreened exchange at long range", "method": {"name": "a long-range corrected hybrid, starting from the crystal as relaxed in r²SCAN", "program": "dft", "settings": {"hybrid": "LC-wPBE"}, "run_in": "LC-ωPBE", "as_run": ["The DFT code calculated the crystal as relaxed in r²SCAN, with no atom moved, in LC-ωPBE, which has no exact exchange at short range and 100% at long range, on PBE."], "in_general": "CAM-B3LYP (Yanai et al., 2004) and LC-ωPBE (Vydrov and Scuseria, 2006) lack a crystal's screening. Spin–orbit coupling and zero-point motion are left out. Allowing for those, in our tests CAM-B3LYP's gaps were 1 to 3 eV too wide in semiconductors and main-group oxides, and LC-ωPBE's 4 to 5, reaching 5 and 7 with partly filled d shells. CAM-B3LYP was within about 1 eV in alkali halides and alkaline-earth fluorides. The DFT code gives the levels and the moments. Our own scripts find the band edges, taking levels between the k-mesh's points from a like hybrid of shorter range.", "caveats": ["The 4f electrons of Pr are held in the core, so these bands lack their levels, some of which may really lie inside a gap.", "The starting structure is from Yan et al., Dalton Transactions, 2025, doi:10.1039/d5dt01100k, with one misprinted coordinate corrected.", "Our PAW files hold the 4f electrons of Pr in the core, as those of a trivalent ion, so its 4f moments and levels are left out unless a method treats that shell by name."]}, "notes": ["The DFT code calculated the crystal as relaxed in r²SCAN, with no atom moved, in LC-ωPBE, which has no exact exchange at short range and 100% at long range, on PBE.", "The 4f electrons of Pr are held in the core, so these bands lack their levels, some of which may really lie inside a gap."], "values": {"band_gap_by_LC-ωPBE_in_eV": 9.89}, "structure": {"cell": {"a": 10.102, "c": 7.416}, "sites": [["Pr", "6h", 0.0299, 0.3851, 0.25], ["Ga", "6g", 0.8103, 0, 0], ["Ge", "4f", "1/3", "2/3", 0.008], ["O", "2c", "1/3", "2/3", 0.25], ["O", "6g", 0.177, 0, 0], ["O", "12i", 0.1599, 0.5043, 0.536], ["S", "6h", 0.0183, 0.6925, 0.25]], "relaxed_in": "r²SCAN", "starting_structure": "a measured one, from a paper's table"}, "notes_on_the_results": {"notes": ["Band gap (LC-ωPBE): 9.89 eV. Whether it is direct is left open, since the calculated cell is nearly 2 copies of a smaller one, whose bands it folds together. r²SCAN's own gap is 3.73 eV."]}, "run_times": {"this_calculation": ["LC-ωPBE single point (42 atoms, 12 k-points): 5.2 min on 16 vCPUs (Intel Xeon).", "The DFT code, double-range-separated hybrid single point with band energies (42 atoms, 12 k-points, bands at 4 k-points): 8.1 min on 16 vCPUs (Intel Xeon).", "Together these used 3.6 vCPU-hours."]}}